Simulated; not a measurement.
{"series": "Reduction of M(IV) with only water's ligands, at a net charge of 0, to M(III), with no proton", "what_changes": "the element M", "about": "These values are gathered from the members' own records, and the series may have further members that aren't given here. A pair of members is compared in the methods that have both. The methods disagree on it if two put it in opposite orders, each by more than any stated margin, and it's otherwise too close to tell if one is within that margin. Signs are counted likewise. A percentage is null where the mean size is within the margin. Agreement between methods doesn't show that they're right.", "quantities": [{"quantity": "standard potential against the hydrogen electrode, in V, with 12 outer waters", "methods_and_checks": ["Single points in def2-TZVPD and SMD water, with any CCSD(T) in a local approximation (DLPNO) and near its basis limit, on B3LYP-D4's structures and vibrations of the lowest forms that a learned potential proposed, at 25 °C. Any CCSD(T) has ωB97M-V's outer waters. All methods share their arrangements, which scatter by about 6 kJ/mol a solute, so small differences between members may be chance. Against 76 potentials that were measured, or follow from measured constants, ωB97M-V's values with 12 outer waters were 0.20 V off on average (34% of their mean size), with a mean error of +0.12. The other methods' average misses were: PBE0-D3(BJ) 0.19, r²SCAN-D4 0.31, CCSD(T) 0.08 (on 12). Between like-charged cases that differ only in the ion or the ligand, the 104 changes were off by 35% of their measured mean size, and 96% of the 83 of 0.2 V or more had the right sign. Within one oxidation state, the 46 changes were off by 14% of their measured mean size, and 100% of the 35 of 0.2 V or more had the right sign. The check of ωB97M-V, whose marks were 0.3 V, 50% and 85%, was passed."], "members": [{"member": "Ti", "note": "[Ti(OH)₄(H₂O)₂] + e⁻ ⇌ [Ti(OH)₄(H₂O)₂]⁻.", "ωB97M-V": -0.64, "PBE0-D3(BJ)": -0.75, "r²SCAN-D4": -1.21}, {"member": "Ru", "note": "[Ru(OH)₄(H₂O)₂] + e⁻ ⇌ [Ru(OH)₄(H₂O)₂]⁻.", "ωB97M-V": 0.35, "PBE0-D3(BJ)": 0.12, "r²SCAN-D4": -0.27}, {"member": "Ir", "note": "[Ir(OH)₄(H₂O)₂] + e⁻ ⇌ [Ir(OH)₄(H₂O)₂]⁻.", "ωB97M-V": 0.45, "PBE0-D3(BJ)": 0.32, "r²SCAN-D4": 0.03}], "agreement": {"margin": 0.05, "all methods": {"on_each_member's_sign": {"agree": 1, "disagree": 1, "too_close_to_tell": 1}, "on_each_pair's_order": {"agree": 3, "disagree": 0}}, "PBE0-D3(BJ) against ωB97M-V": {"on_each_member's_sign": {"agree": 3, "disagree": 0}, "on_each_pair's_order": {"agree": 3, "disagree": 0}, "mean_difference": -0.157, "mean_absolute_difference_as_percent_of_the_mean_size": 32.6, "mean_absolute_difference_in_changes_between_members_as_percent_of_their_mean_size": 11.0}, "r²SCAN-D4 against ωB97M-V": {"on_each_member's_sign": {"agree": 1, "disagree": 1, "too_close_to_tell": 1}, "on_each_pair's_order": {"agree": 3, "disagree": 0}, "mean_difference": -0.537, "mean_absolute_difference_as_percent_of_the_mean_size": 111.8, "mean_absolute_difference_in_changes_between_members_as_percent_of_their_mean_size": 18.3}}}, {"quantity": "standard potential against the hydrogen electrode, in V, with no outer waters", "methods_and_checks": ["Single points in def2-TZVPD and SMD water, with any CCSD(T) in a local approximation (DLPNO) and near its basis limit, on B3LYP-D4's structures and vibrations of the lowest forms that a learned potential proposed, at 25 °C. Each species' form was chosen by ωB97M-V, allowing for outer waters, and so needn't be its lowest without them, or in another method. Against 76 potentials that were measured, or follow from measured constants, ωB97M-V's values with no outer waters were 0.47 V off on average (83% of their mean size), with a mean error of +0.43. The other methods' average misses were: PBE0-D3(BJ) 0.36, r²SCAN-D4 0.27, LC-ωPBE-D3(BJ) 0.44, CCSD(T) 0.29 (on 12). Between like-charged cases that differ only in the ion or the ligand, the 104 changes were off by 29% of their measured mean size, and 99% of the 83 of 0.2 V or more had the right sign. Within one oxidation state, the 46 changes were off by 18% of their measured mean size, and 100% of the 35 of 0.2 V or more had the right sign. The check of ωB97M-V, whose marks were 0.3 V, 50% and 85%, was missed."], "members": [{"member": "Ti", "note": "[Ti(OH)₄(H₂O)₂] + e⁻ ⇌ [Ti(OH)₄(H₂O)]⁻ + H₂O.", "ωB97M-V": -0.86, "PBE0-D3(BJ)": -1.14, "r²SCAN-D4": -1.62, "LC-ωPBE-D3(BJ)": -0.9}, {"member": "Ru", "note": "[Ru(OH)₄(H₂O)₂] + e⁻ ⇌ [Ru(OH)₄(H₂O)₂]⁻.", "ωB97M-V": 0.13, "PBE0-D3(BJ)": -0.31, "r²SCAN-D4": -0.69, "LC-ωPBE-D3(BJ)": -0.11}, {"member": "Ir", "note": "[Ir(OH)₄(H₂O)₂] + e⁻ ⇌ [Ir(OH)₄(H₂O)₂]⁻.", "ωB97M-V": 0.18, "PBE0-D3(BJ)": -0.26, "r²SCAN-D4": -0.52, "LC-ωPBE-D3(BJ)": -0.13}], "agreement": {"margin": 0.05, "all methods": {"on_each_member's_sign": {"agree": 1, "disagree": 2}, "on_each_pair's_order": {"agree": 2, "disagree": 0, "too_close_to_tell": 1}}, "PBE0-D3(BJ) against ωB97M-V": {"on_each_member's_sign": {"agree": 1, "disagree": 2}, "on_each_pair's_order": {"agree": 2, "disagree": 0, "too_close_to_tell": 1}, "mean_difference": -0.387, "mean_absolute_difference_as_percent_of_the_mean_size": 99.1, "mean_absolute_difference_in_changes_between_members_as_percent_of_their_mean_size": 15.4}, "r²SCAN-D4 against ωB97M-V": {"on_each_member's_sign": {"agree": 1, "disagree": 2}, "on_each_pair's_order": {"agree": 2, "disagree": 0, "too_close_to_tell": 1}, "mean_difference": -0.76, "mean_absolute_difference_as_percent_of_the_mean_size": 194.9, "mean_absolute_difference_in_changes_between_members_as_percent_of_their_mean_size": 11.5}, "LC-ωPBE-D3(BJ) against ωB97M-V": {"on_each_member's_sign": {"agree": 1, "disagree": 2}, "on_each_pair's_order": {"agree": 2, "disagree": 0, "too_close_to_tell": 1}, "mean_difference": -0.197, "mean_absolute_difference_as_percent_of_the_mean_size": 50.4, "mean_absolute_difference_in_changes_between_members_as_percent_of_their_mean_size": 26.0}}}]}